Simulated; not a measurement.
{"formula": "TlYIn2O6", "space_group": "R3", "property": "band gap", "method": {"name": "HSE06, without phonons or spin–orbit coupling, but for the values that name the coupling", "program": "dft", "known_error": "In our tests on 31 oxides and halides of Zn, Cd, Ga, In, Ge, Sn or Sb, HSE06's gap was nearly always narrower than the measured one, by 0.55 eV on average."}, "notes": ["HSE06's band edges were sought on its k-mesh, at points where the ground state's bands lie at or near their edges, and where its own levels pointed to a narrower gap. So a place that symmetry doesn't fix is usually taken from those bands, and is only rough.", "The change that spin–orbit coupling makes to the gap is from HSE06 made self-consistent with it.", "Coordinates of k are in the reciprocal axes of the conventional cell."], "values": {"band_gap_eV": 2.6, "gap_type": "indirect", "valence_top_at": "near k = (0, 0, 0.75)", "conduction_bottom_at": "Γ", "least_direct_gap_eV": 2.79, "least_direct_gap_at": "Γ", "band_gap_with_spin_orbit_eV": 2.59, "least_direct_gap_with_spin_orbit_eV": 2.8}, "structure": {"cell": {"a": 5.641, "c": 14.733}, "sites": [["Tl", "3a", 0, 0, 0], ["Y", "3a", 0, 0, 0.5009], ["In", "3a", 0, 0, 0.2173], ["In", "3a", 0, 0, 0.7198], ["O", "9b", 0.0484, 0.688, 0.7833], ["O", "9b", 0.0508, 0.3636, 0.2825]], "relaxed_in": "r²SCAN", "starting_structure": "a calculated one from the Alexandria database"}, "ground_state": {"method": "r²SCAN", "program": "dft", "energy_above_hull_meV_per_atom": 41, "band_gap_eV": 1.73, "band_gap_with_spin_orbit_eV": 1.71, "magnetic_order": "none"}, "run_times": {"this_property": ["HSE06 single point with band energies, 2 runs (10 atoms): 11 s (3×3×3 k-mesh, bands at 2 k-points) and 13 s (4×4×4 k-mesh, bands at 1 k-point) on 16 vCPUs (Intel Xeon).", "HSE06+SOC single point with band energies (10 atoms, 3×3×3 k-mesh, bands at 2 k-points): 2.4 min on 16 vCPUs (Intel Xeon).", "Together these used 45 vCPU-minutes."]}}